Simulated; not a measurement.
{"material": "amorphous Al₄₂Si₄₀Hf₁₈ oxide", "family": "amorphous high-κ oxides", "design": {"base": "Al", "second": "Hf", "second_percent": 18, "third": "Si", "third_percent": 40, "fourth": null, "fourth_percent": 0, "nitrogen": 0}, "nominal_atomic_percent": {"Al": 15.05, "Hf": 6.45, "O": 64.16, "Si": 14.34}, "method": "One cell of this glass, which learned potentials quenched from the melt and DFT then relaxed. One cell's values scatter about the glass's. Springs kept the hot anions from pairing. So fast a quench leaves more disorder than a real glass has, and the composition may really crystallise or unmix. VASP then calculated the cells in r²SCAN+rVV10 at one k-point, without spin. A cell counts as relaxed if no force is over 0.15 eV/Å. A learned potential proposes how the ions follow a strain or a field, and directions in which it slides are pinned. That can leave one cell's modulus a fifth too high. The moduli are Voigt's averages, an upper bound. Neighbours are counted within 1.32 times the cation's usual distance to its three nearest anions, and their means are over the cations. The mean bond length averages each kind of bond's median. The formation energy is from the elements' crystals and molecules, whose runs had their own cutoff and k-meshes, with no correction. The electrons' responses are plain r²SCAN's. The spectrum is of independent electrons on a finer mesh, with the empty bands raised by HSE06's shift. Tauc's line is fitted where α is 30,000 to 200,000 per cm, and no gap is given where it ends well below the cells' lowest transitions. The index is at 633 nm, from ε∞ in a finite field, with that spectrum's dispersion.", "check_against_measurements": {"summary": "Against measurements on dense films and bulk glasses of oxides and oxynitrides, this method's mean error, and its root-mean-square error in a change, were: density 1% low and 5% (45 cases); Young's modulus 18% low and 21% (29 cases); index 1% high and 3% (34 cases); dielectric constant κ 3% low and 37% (76 cases); Tauc gap 13% low and 23% (31 cases, and 1 with no value). Over amorphous materials of all sorts, they were 1% high and 2% for 50 bond lengths, and 1% high and 13% for 53 coordination numbers. No formation energy or thermal conductivity was compared.", "properties": {"density": {"bar": "met", "least_change_taken_as_resolved": "12%"}, "Young's modulus": {"bar": "missed, with an error in a change of 21% (23% among films), against a bar of 11% and 64% for predicting no change", "least_change_taken_as_resolved": "26%"}, "refractive index": {"bar": "missed, with an error in a change of 4.1% among films, against a bar of 3.5% and 19% for predicting no change", "least_change_taken_as_resolved": "7%"}, "dielectric constant κ": {"bar": "missed, with an error in a change of 37% (45% among films), against a bar of 15% and 90% for predicting no change", "least_change_taken_as_resolved": "57%"}, "Tauc gap": {"bar": "missed, with an error in a change of 23%, against a bar of 9% and 39% for predicting no change", "least_change_taken_as_resolved": "26%"}, "mean bond length": {"bar": "missed, with an error in a change of 2.7% among films, against a bar of 2% and 22% for predicting no change", "least_change_taken_as_resolved": "4%"}, "mean coordination number": {"bar": "missed, with an error in a change of 13% (15% among films), against a bar of 10% and 69% for predicting no change", "least_change_taken_as_resolved": "17%"}}}, "atoms_in_the_cell": {"Al": 14, "Hf": 7, "O": 63, "Si": 14}, "density_g_per_cm3": 3.977, "youngs_modulus_gpa": 105.358, "mean_coordination": 4.571, "mean_bond_length_angstrom": 1.822, "formation_energy_ev_per_atom": -3.183, "bulk_modulus_gpa": 69.046, "shear_modulus_gpa": 42.289, "failures": [], "structure_from_the_learned_potential": {"cubic_cell_side_angstrom": 10.842, "positions_angstrom": {"Al": [[7.978, 10.227, 4.003], [7.907, 2.587, 8.15], [4.329, 4.047, 9.651], [1.69, 0.006, 1.301], [9.613, 8.027, 5.367], [8.994, 8.388, 8.26], [3.911, 5.441, 1.539], [8.285, 5.151, 4.276], [0.017, 2.026, 8.728], [4.214, 7.264, 4.265], [8.827, 2.968, 0.204], [5.32, 1.304, 4.308], [0.512, 10.587, 3.829], [10.637, 6.354, 7.878]], "Hf": [[3.974, 5.774, 7.027], [1.146, 4.51, 10.349], [5.846, 8.138, 1.985], [5.015, 2.209, 7.098], [6.014, 8.783, 9.629], [2.876, 7.351, 9.843], [6.748, 7.862, 5.924]], "O": [[0.863, 6.848, 2.664], [0.558, 0.934, 2.379], [6.693, 6.336, 9.741], [8.285, 9.226, 5.441], [3.262, 0.387, 0.798], [4.54, 7.92, 6.173], [5.136, 2.337, 9.302], [6.377, 6.261, 7.169], [7.868, 4.374, 0.287], [7.274, 8.642, 7.907], [5.259, 9.994, 1.946], [2.768, 1.882, 6.813], [0.936, 6.113, 9.179], [5.139, 2.981, 5.064], [1.24, 3.245, 8.343], [10.363, 2.962, 10.154], [6.825, 6.442, 1.542], [9.564, 0.188, 3.667], [0.072, 8.748, 4.379], [2.525, 7.272, 7.478], [9.293, 10.367, 1.205], [2.517, 4.579, 6.427], [7.729, 1.958, 9.861], [2.854, 3.588, 10.464], [10.249, 7.923, 7.013], [4.241, 1.336, 3.006], [5.187, 4.776, 0.305], [6.819, 0.573, 4.157], [4.253, 6.926, 2.506], [9.385, 5.727, 3.096], [7.634, 4.261, 8.281], [1.617, 8.901, 9.56], [4.557, 5.643, 5.007], [6.832, 1.694, 7.174], [4.73, 4.028, 7.73], [1.51, 9.521, 2.586], [6.67, 4.75, 3.832], [8.347, 6.725, 5.283], [10.746, 5.128, 0.935], [1.707, 0.388, 4.861], [2.59, 7.882, 4.424], [9.036, 2.113, 1.682], [0.614, 0.054, 10.835], [0.558, 2.877, 5.801], [4.442, 0.556, 5.713], [8.862, 3.77, 5.194], [0.398, 0.382, 8.373], [4.176, 4.274, 2.826], [9.556, 2.533, 7.519], [8.892, 6.573, 8.518], [6.022, 10.73, 9.575], [2.68, 9.944, 6.861], [5.767, 1.475, 0.852], [7.382, 8.741, 0.288], [7.851, 8.938, 2.741], [2.547, 6.021, 0.51], [4.676, 7.967, 0.088], [10.457, 5.03, 6.835], [9.683, 7.65, 1.239], [3.9, 5.78, 9.058], [4.269, 8.699, 8.574], [9.821, 9.289, 9.423], [5.838, 8.051, 4.125]], "Si": [[0.438, 10.029, 9.501], [6.709, 5.444, 0.332], [1.358, 8.126, 3.46], [10.32, 6.291, 1.952], [3.427, 8.584, 7.201], [5.149, 4.367, 4.094], [6.158, 1.375, 10.148], [10.006, 3.606, 6.261], [9.775, 0.794, 2.094], [4.607, 0.592, 1.644], [1.775, 3.238, 6.811], [7.419, 5.811, 8.368], [8.649, 8.888, 1.3], [2.818, 0.432, 5.965]]}}, "structure_relaxed_by_dft": {"cubic_cell_side_angstrom": 10.813, "positions_angstrom": {"Al": [[7.96, 10.203, 4.004], [7.891, 2.563, 8.111], [4.313, 4.032, 9.628], [1.681, 0.032, 1.276], [9.585, 7.993, 5.344], [8.974, 8.374, 8.23], [3.896, 5.407, 1.547], [8.265, 5.149, 4.273], [0.027, 2.011, 8.699], [4.2, 7.255, 4.267], [8.797, 2.961, 0.195], [5.307, 1.312, 4.314], [0.507, 10.566, 3.808], [10.619, 6.336, 7.85]], "Hf": [[3.969, 5.765, 7.017], [1.142, 4.474, 10.328], [5.833, 8.114, 1.995], [4.993, 2.199, 7.1], [5.993, 8.724, 9.608], [2.858, 7.324, 9.853], [6.718, 7.852, 5.922]], "O": [[0.888, 6.828, 2.64], [0.559, 0.95, 2.365], [6.666, 6.334, 9.711], [8.264, 9.197, 5.432], [3.259, 0.404, 0.782], [4.518, 7.907, 6.165], [5.124, 2.319, 9.279], [6.338, 6.248, 7.155], [7.842, 4.366, 0.25], [7.254, 8.614, 7.882], [5.239, 9.97, 1.947], [2.769, 1.881, 6.797], [0.92, 6.085, 9.169], [5.126, 2.981, 5.073], [1.238, 3.245, 8.314], [10.333, 2.939, 10.125], [6.83, 6.43, 1.548], [9.54, 0.193, 3.661], [0.06, 8.723, 4.34], [2.485, 7.239, 7.449], [9.282, 10.352, 1.195], [2.529, 4.568, 6.385], [7.713, 1.942, 9.826], [2.847, 3.541, 10.442], [10.231, 7.902, 6.988], [4.224, 1.339, 3.012], [5.166, 4.769, 0.309], [6.803, 0.581, 4.137], [4.241, 6.892, 2.513], [9.376, 5.767, 3.122], [7.606, 4.238, 8.236], [1.617, 8.89, 9.548], [4.561, 5.639, 5.003], [6.809, 1.66, 7.147], [4.721, 4.024, 7.727], [1.503, 9.508, 2.547], [6.661, 4.732, 3.814], [8.309, 6.696, 5.299], [10.691, 5.098, 0.934], [1.703, 0.369, 4.853], [2.588, 7.896, 4.412], [8.99, 2.128, 1.688], [0.617, 0.112, 10.768], [0.563, 2.865, 5.765], [4.437, 0.54, 5.703], [8.835, 3.75, 5.162], [0.413, 0.376, 8.296], [4.163, 4.244, 2.831], [9.543, 2.525, 7.493], [8.867, 6.556, 8.485], [6.001, 10.679, 9.557], [2.676, 9.934, 6.887], [5.77, 1.473, 0.861], [7.366, 8.716, 0.286], [7.848, 8.917, 2.741], [2.53, 5.976, 0.526], [4.667, 7.921, 0.113], [10.433, 5.018, 6.802], [9.682, 7.641, 1.22], [3.861, 5.76, 9.047], [4.243, 8.633, 8.568], [9.799, 9.278, 9.393], [5.817, 8.05, 4.119]], "Si": [[0.445, 10.02, 9.454], [6.687, 5.437, 0.333], [1.36, 8.116, 3.432], [10.304, 6.279, 1.944], [3.393, 8.552, 7.196], [5.141, 4.358, 4.095], [6.149, 1.355, 10.124], [9.979, 3.59, 6.232], [9.743, 0.813, 2.092], [4.598, 0.6, 1.646], [1.775, 3.237, 6.78], [7.397, 5.79, 8.339], [8.637, 8.871, 1.293], [2.81, 0.428, 5.958]]}}, "run_times": ["melt and quench on the learned potential PET-MAD-S 1.6 (with VASP's single points, to correct its pressure), 6 runs (98 to 103 atoms): 5,504 to 9,118 s each on 4 vCPUs (AMD EPYC, Intel Xeon).", "r²SCAN+rVV10 relaxation in VASP, 6 runs (98 to 103 atoms): 236 to 571 s each on 16 vCPUs (AMD EPYC, Intel Xeon).", "r²SCAN response to a field in VASP, 4 runs (98 to 103 atoms): 658 to 3,553 s each on 16 vCPUs (AMD EPYC, Intel Xeon).", "r²SCAN+rVV10 force constants in VASP, 4 runs (98 to 103 atoms): 402 to 688 s each on 16 vCPUs (AMD EPYC).", "r²SCAN+rVV10 elastic constants in VASP, 6 runs (98 to 103 atoms): 611 to 1,665 s each on 16 vCPUs (AMD EPYC, Intel Xeon).", "HSE06 levels in VASP, 4 runs (98 to 103 atoms): 137 to 180 s each on 16 vCPUs (AMD EPYC, Intel Xeon).", "r²SCAN optical spectrum in VASP, 4 runs (98 to 103 atoms): 366 to 542 s each on 16 vCPUs (AMD EPYC, Intel Xeon)."]}